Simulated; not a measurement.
{"formula": "LaMg3Pd", "space_group": "P2_1/m", "property": "orbital make-up of the electronic states", "method": {"name": "r²SCAN, with Löwdin's projections of the states", "program": "our DFT code", "known_error": "In our tests on 61 crystals, our DFT code and VASP agreed within 0.05 eV on a centre and 1 point on a share nine times in ten, but another choice of orbitals often changes a share by 10 to 60% of itself, and typically moves a centre by 0.1 eV, or by 0.3 for an early metal's d and 0.7 for a metal's p."}, "notes": ["Our DFT code projects the states on free atoms' orbitals, made orthogonal by Löwdin's method, and our own script averages over energy, so counts and shares are approximate.", "A shell's centre is the mean energy of the middle 80% of its filled states, over all its element's atoms, and its marks are the means around their 10% and 90% points. Its count includes its share of the bonds, so a formally empty shell has one too.", "Energies are from the Fermi level, and states are counted down to −12 eV, or −17 for La 5d. A shell may have gaps between its marks, so its centre is a mean and needn't be a level. Weight in a distant band can pull a mark far out, and the centre too.", "Densities of states are of both spins, and are converged to about 5%, except beside narrow peaks and in dips. Those at the Fermi level are averaged over about 0.1 eV, so beside a steep edge they take in its tail.", "The d shell of La is wide enough to take in part of the neighbours' states, so its weight in the filled states and at the Fermi level can be too high.", "The f shell of La is empty in the free atom, so its count is mixed in from other states, and its weight in the filled states and at the Fermi level depends much on the projection."], "caution": "Some of these results are doubtful; see the notes after them.", "values": {"filled_shells": {"La 5d": {"electrons_per_atom": 2.7, "centre_eV": -1.89, "lower_mark_eV": -4.1, "upper_mark_eV": -0.3}, "La 4f": {"electrons_per_atom": 0.2, "centre_eV": -1.67, "lower_mark_eV": -3.7, "upper_mark_eV": -0.2}, "Pd 4d": {"electrons_per_atom": 9.4, "centre_eV": -3.39, "lower_mark_eV": -4.0, "upper_mark_eV": -2.5}}, "states_at_the_fermi_level_per_eV_per_atom": 0.46, "mean_states_per_eV_per_atom_in_ranges_from_the_fermi_level": {"−1.5 to 0 eV": 0.48, "−0.3 to 0 eV": 0.48, "0 to 0.3 eV": 0.55, "0 to 1.5 eV": 0.66}, "shares_at_the_fermi_level_percent": {"La 5d": 41, "Pd 4d": 5, "La 4f": 4, "the rest": 51}, "states_at_the_fermi_level_per_eV_per_atom_of_its_element": {"La 5d": 0.94, "La 4f": 0.095, "Pd 4d": 0.11}}, "structure": {"cell": {"a": 5.665, "b": 5.999, "c": 7.496, "beta": 110.47}, "sites": [["La", "2e", 0.0821, 0.25, 0.3794], ["Mg", "2e", 0.0421, 0.25, 0.8866], ["Mg", "4f", 0.48, 0.5051, 0.1989], ["Pd", "2e", 0.6625, 0.25, 0.5307]], "relaxed_in": "r²SCAN", "starting_structure": "a calculated one from the Alexandria database"}, "ground_state": {"method": "r²SCAN", "program": "our DFT code", "energy_above_hull_meV_per_atom": 47, "magnetic_order": "none"}, "notes_on_the_results": {"notes": ["Within 1.5 eV of the Fermi level the density of states, per eV and atom and averaged over about 0.1 eV, is highest (0.77) at +1.00 eV. Within 1.5 eV of the Fermi level it is lowest (0.34) at −1.20 eV.", "The rest of the states lies in shells that aren't named, such as most elements' outer s, or in no orbital, as between the atoms. At the Fermi level it is so large that the named shells are a poor description. Most metals' empty p shells aren't projected on, so their neighbours' counts and shares take in part of that weight."]}, "run_times": {"this_property": ["Our DFT code, r²SCAN single point with density of states (10 atoms, 210 k-points, 1,430-point k-mesh for the density of states): 41 s on 16 vCPUs (AMD EPYC)."]}}